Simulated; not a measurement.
{"formula": "LaVI5O16", "space_group": "P2_1/c", "property": "relaxed structure and ground state", "method": {"name": "r²SCAN0", "program": "dft", "in_general": "The crystal is relaxed with density functional theory in a plane-wave PAW code, using r²SCAN0, a hybrid of r²SCAN with a quarter of exact exchange, with spin. DFT starts from a learned potential's guess (PET-MAD or PET-OMat) where that lies near the starting structure, and from the starting structure too where the guess goes far. A few collinear magnetic orders are tried wherever a moment survives, and the relaxation keeps the starting symmetry unless such an order lowers it. All this is at 0 K, for perfectly ordered crystals, without zero-point energy, spin–orbit coupling, a Hubbard U or long-range dispersion forces. Here r²SCAN relaxes each crystal first and searches its magnetic orders. r²SCAN0 then relaxes it again on a coarser k-mesh, and its energy is corrected to the usual mesh by the change that r²SCAN shows between the two. In HSE06, where we tested it, that leaves an error of about 2 meV per atom in an insulator, and up to 20 in a metal. Where both functionals give a crystal no moments and a gap of over 0.15 eV, and r²SCAN shows that the coarser mesh displaces its structure, that is corrected in the same way."}, "structure": {"cell": {"a": 7.482, "b": 17.999, "c": 12.638, "beta": 124.2}, "sites": [["La", "4e", 0.0116, 0.2343, 0.2584], ["V", "4e", 0.4942, 0.501, 0.7673], ["I", "4e", 0.0262, 0.5055, 0.243], ["I", "4e", 0.1278, 0.6296, 0.5517], ["I", "4e", 0.3169, 0.3257, 0.0996], ["I", "4e", 0.3461, 0.6634, 0.0684], ["I", "4e", 0.4612, 0.1238, 0.064], ["O", "4e", -0.0009, 0.0938, 0.203], ["O", "4e", 0.0537, 0.1757, 0.4527], ["O", "4e", 0.1004, 0.0515, 0.8765], ["O", "4e", 0.1791, 0.6606, 0.8982], ["O", "4e", 0.2054, 0.697, 0.4796], ["O", "4e", 0.2132, 0.6815, 0.6923], ["O", "4e", 0.255, 0.1939, 0.9779], ["O", "4e", 0.2652, 0.2203, 0.7047], ["O", "4e", 0.2909, 0.0784, 0.6322], ["O", "4e", 0.3063, 0.5231, 0.2957], ["O", "4e", 0.3224, 0.565, 0.0873], ["O", "4e", 0.3134, 0.5154, 0.796], ["O", "4e", 0.3524, 0.0878, 0.1507], ["O", "4e", 0.3489, 0.6854, 0.3131], ["O", "4e", 0.3608, 0.5706, 0.614], ["O", "4e", 0.3946, 0.1677, 0.4083]], "relaxed_in": "r²SCAN0", "starting_structure": "a measured one from the Crystallography Open Database", "before_relaxation": {"space_group": "P2_1/c", "cell": {"a": 7.562, "b": 18.102, "c": 12.624, "beta": 124.26}, "sites": [["La", "4e", 0.0119, 0.2338, 0.2602], ["V", "4e", 0.4961, 0.5013, 0.7682], ["I", "4e", 0.0297, 0.5051, 0.2408], ["I", "4e", 0.1288, 0.6293, 0.5518], ["I", "4e", 0.3129, 0.3264, 0.1024], ["I", "4e", 0.3457, 0.6629, 0.0658], ["I", "4e", 0.4579, 0.1247, 0.0631], ["O", "4e", 0.0091, 0.0928, 0.2105], ["O", "4e", 0.0487, 0.1763, 0.4525], ["O", "4e", 0.0943, 0.0515, 0.8741], ["O", "4e", 0.1725, 0.6612, 0.8931], ["O", "4e", 0.2021, 0.6964, 0.4763], ["O", "4e", 0.2177, 0.6822, 0.6935], ["O", "4e", 0.25, 0.1943, 0.9741], ["O", "4e", 0.267, 0.2214, 0.7094], ["O", "4e", 0.2819, 0.0786, 0.6346], ["O", "4e", 0.3116, 0.5223, 0.3], ["O", "4e", 0.318, 0.5646, 0.0859], ["O", "4e", 0.3306, 0.5186, 0.8061], ["O", "4e", 0.3479, 0.0881, 0.1507], ["O", "4e", 0.3518, 0.6863, 0.3128], ["O", "4e", 0.359, 0.57, 0.6107], ["O", "4e", 0.3959, 0.1667, 0.412]]}}, "values": {"volume_Å3_per_atom": 15.3, "density_g_per_cm3": 5.1, "band_gap_eV": 4.98, "least_direct_gap_eV": 5.01, "magnetic_order": "ferromagnetic", "net_spin_moment_μB_per_formula_unit": 1.0, "largest_atomic_spin_moment_μB": 0.73}, "measured": ["The calculation began from the structure of COD 7026263 (Sun et al., Dalton Transactions, 2010, doi:10.1039/c0dt00305k)."], "notes_on_the_results": {"notes": ["Relaxed LaVI₅O₁₆: space group P2_1/c, 92 atoms in the primitive cell, 15.30 Å³ per atom, 5.10 g/cm³", "Neighbours: La has 9 O at 2.48 to 2.67 Å. V has 6 O (1 at 1.61 and 5 at 1.96 to 2.09 Å) [VO₆ octahedron, uneven bonds, angles 76 to 103°]. I1 has 4 O (2 at 1.78, 1 at 1.84 and 1 at 2.33 Å) [IO₃ trigonal pyramid]. I2, I3 and I4 have 3 O at 1.78 to 1.81 Å [IO₃ trigonal pyramid]. I5 has 4 O (1 at 1.78, 2 at 1.81 and 1 at 2.45 Å) [IO₃ trigonal pyramid]. O1, O2, O4, O5, O6, O7, O8, O14 and O16 have 1 I at 1.78 to 1.81 Å and 1 La at 2.48 to 2.67 Å. O3 has 1 I at 1.78 Å. O9, O11, O13 and O15 have 1 I at 1.80 to 1.81 Å and 1 V at 1.96 to 2.04 Å (I–O–V 120 to 132°). O10 has 2 I at 1.84 and 2.45 Å and 1 V at 2.09 Å. O12 has 1 V at 1.61 Å and 1 I at 2.33 Å (V–O–I 152°).", "DFT ends in this structure both from the starting structure and from a learned potential's guess. Those two relaxations were in r²SCAN, from whose result r²SCAN0 went on.", "Formation energy: −0.994 eV per atom, from double hcp La (space group P6_3/mmc), bcc V (space group Im-3m), solid I₂ (space group Cmce) and O₂ molecules.", "Magnetism: undecided, since r²SCAN0 can't rank its best parallel and opposed orders. The results here are for the one that is ferromagnetic, with a net moment of 1.00 μB per formula unit (μ₀M = 0.033 T). The moments within atomic spheres, whose radii are about 0.4 of each atom's shortest bond and so grow with it, are V 0.73, O12 −0.11 μB. r²SCAN searched the magnetic orders from six collinear starts, and its best with opposed spins was then relaxed in r²SCAN0 too. In r²SCAN0 that lies within 0.1 meV per V of parallel spins, which is too little to rank them.", "r²SCAN had relaxed the crystal to 15.52 Å³ per atom.", "Band gap (r²SCAN0): 4.98 eV, indirect, from the zone-boundary point k = (0.5, 0, −0.5) to the zone-boundary point k = (0.5, 0, 0). Both edges belong to the majority spin. The least direct gap within one spin is 5.01 eV, at the zone-boundary point k = (0.5, 0, 0). On this structure r²SCAN's gap is 1.65 eV, and its least direct gap within one spin is 1.66 eV. Here k is in the reciprocal axes of the conventional cell."]}, "run_times": {"this_calculation": ["The learned potential PET-OMat, first guess at the structure, which DFT may not use (92 atoms): 17 s on 4 vCPUs (Intel Xeon).", "r²SCAN single point, 15 runs (92 atoms): from 21 s (6 k-points, light settings) to 5.2 min (36 k-points, spin-polarised) on 16 vCPUs (Intel Xeon), summing to 28 min.", "r²SCAN relaxation, 2 runs (92 atoms, 6 k-points, spin-polarised): 1.9 min (7 steps) and 6.0 min (10 steps) on 16 vCPUs (Intel Xeon).", "r²SCAN0 single point, 2 runs (92 atoms, 2 k-points, spin-polarised): 1.8 to 3.1 min each on 32 vCPUs (Intel Xeon).", "PBEsol+U single point, 4 runs (92 atoms, 4 k-points, spin-polarised): 31 to 59 s each on 16 vCPUs (Intel Xeon), summing to 3.0 min.", "PBEsol+U search for the lowest filling of the orbitals, 2 runs (92 atoms, 4 k-points, spin-polarised, light settings): 2.7 to 3.4 min each on 16 vCPUs (Intel Xeon).", "r²SCAN0 single point, 2 runs (92 atoms, 2 k-points, spin-polarised): 13 to 28 min each on 32 vCPUs.", "r²SCAN0 relaxation, 2 runs (92 atoms, 2 k-points, spin-polarised, 8 steps): 8.9 to 14 min each on 32 vCPUs (Intel Xeon).", "r²SCAN single point with band energies, 3 runs (92 atoms, 36 k-points, spin-polarised): from 3.1 min (bands at 10 k-points) to 8.4 min (bands at 31 k-points) on 16 vCPUs, summing to 16 min.", "r²SCAN0 single point with band energies (92 atoms, 4 k-points, bands at 1 k-point, spin-polarised): 8.8 min on 32 vCPUs (Intel Xeon).", "Together these used 58 vCPU-hours."]}}